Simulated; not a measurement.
{"formula": "Cu10Sn3", "space_group": "P6_3/m", "property": "surface energy and work function", "of": {"face": "(1 0 -1 0)", "terminations": ["Cu2Sn, with 2 Cu at 0.16 Å beneath it as cut", "Sn, with Cu5Sn at 0.22 Å beneath it as cut"]}, "method": {"name": "r²SCAN on a slab", "program": "dft", "known_error": "In our r²SCAN tests, work functions were 0.2 eV too low on average and up to 0.7 (37 faces of 16 crystals), and five elements' mean surface energies within 21% of measurement; compounds' are untested."}, "notes": ["The surface stress is rough: in our test on one face of a metal, it went from 0.8 to 1.9 N/m with the mesh and the thickness.", "The cut breaks 26.2 Cu–Sn (2.64 to 2.98 Å) and 24.5 Cu–Cu (2.54 to 2.82 Å) bonds per nm², for the two new faces together.", "The slab's two sides differ, so its energy and stress are their means, and any pair of numbers is in the order of the terminations.", "The slab is bare and stoichiometric. A learned potential (PET-OMat) chose its cut and starting positions, from which r²SCAN relaxed it, with its middle held. A reconstruction may have been missed, and no other thickness was tried.", "The values leave out spin–orbit coupling.", "The remaining notes are on the crystal's structure and ground state.", "A measured crystal that otherwise matches it is reported with a distortion to a lower symmetry, which the calculated one lacks.", "r²SCAN puts grey tin, the reference for Sn, about 0.1 eV per atom too far below white tin, the metal (against the real difference in Mehl et al., arXiv:2010.07168). So a metal's formation energy can be about 0.1 eV too high for each Sn atom, as our fit to measured intermetallics also finds, with a wide scatter. That changes its energy above the hull only where elemental Sn is a competing phase."], "values": {"mean_surface_energy_J_per_m2": 1.04, "work_function_eV": [4.63, 4.7], "mean_tensile_surface_stress_averaged_over_directions_N_per_m": 2.3, "outer_atoms_move_out_from_slab_middle_A": [{"Cu": -0.15, "Sn": 0.18}, {"Sn": 0.11}]}, "structure": {"cell": {"a": 7.267, "c": 7.874}, "sites": [["Cu", "2b", 0, 0, 0], ["Cu", "2c", "1/3", "2/3", 0.25], ["Cu", "4f", "1/3", "2/3", 0.577], ["Cu", "12i", 0.0277, 0.3568, 0.0837], ["Sn", "6h", 0.3177, 0.2952, 0.25]], "relaxed_in": "r²SCAN", "starting_structure": "a calculated one from the Materials Project", "slab": {"atoms": 52, "thickness_A": 12.6, "surface_cell": {"a": 7.27, "b": 7.87, "gamma": 90.0}}}, "ground_state": {"method": "r²SCAN", "program": "dft", "energy_above_hull_meV_per_atom": 31, "magnetic_order": "none"}, "notes_on_the_results": {"notes": ["Another cut of this face gives 1.12 J/m²."]}, "run_times": {"this_property": ["The learned potential PET-OMat, first guess at the structure, which DFT may not use (26 atoms): 11 s on 4 vCPUs (AMD EPYC).", "The learned potential PET-OMat, screening and relaxations of candidate slabs, 3 runs (at most 112 atoms): from 80 s (1 face) to 5.6 min (8 faces) on 16 vCPUs (AMD EPYC), summing to 9.3 min.", "r²SCAN relaxation in a fixed cell, 5 runs (cell with vacuum): from 11 min (52 atoms, 25 k-points, 6 steps) to 76 min (78 atoms, 20 k-points, 4 steps) on 16 vCPUs, summing to 3.1 h.", "r²SCAN single point, 6 runs: from 47 s (26 atoms, 576 k-points) to 9.1 min (52 atoms, 56 k-points, cell with vacuum) on 16 vCPUs, summing to 29 min.", "r²SCAN single point, 2 runs (78 atoms, 48 k-points, cell with vacuum): 20 to 29 min each on 32 vCPUs (Intel Xeon).", "Together these used 86 vCPU-hours.", "These runs were for 5 cuts of its faces together."]}}